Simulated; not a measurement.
{"series": "on α-cristobalite SiO₂(101) with 4.9 single silanols per nm²: first Zr(NMe₂)₄ binds at O–H and loses NMe₂ as HNMe₂; and in this step HY replaces the grafted group's NMe₂ with Y, releasing HNMe₂", "what_changes": "the molecule HY", "about": "These values are gathered from the members' own records, and the series may have further members that aren't given here. A pair of members is compared in the methods that have both. The methods disagree on it if two put it in opposite orders, each by more than any stated margin, and it's otherwise too close to tell if one is within that margin. Signs are counted likewise. A percentage is null where the mean size is within the margin. Agreement between methods doesn't show that they're right.", "quantities": [{"quantity": "the adsorption energy, in eV", "methods_and_checks": [{"for": ["H₂O"], "about": "Plane-wave PAW DFT on slabs in the DFT code, with no zero-point terms. A learned potential proposed the structures, r²SCAN+rVV10 converged them, and any other method is a single point on those. This sort of step missed our check against measurements. Against 4 measured apparent activation energies, of silanes with silica's OH and of water with Al–CH₃, with zero-point terms added, r²SCAN+rVV10 was off by 0.27 eV on average (31% of their mean size), and too low in 2. On the same structures the error was 0.26 eV (30%) in HSE06-D3(BJ), 0.28 eV (33%) in rev-vdW-DF2, 0.48 eV (56%) in RPBE. Of 5 differences over 0.3 eV between those cases, r²SCAN+rVV10 had the right sign in 3, and was off by 0.45 eV (55%) on average. One reference was measured in supercritical CO₂, and one is our slope through two measured rates. No barrier of a metal precursor, or on a nitride, was checked. As a rough test of energies, one molecule's ligand exchanges in r²SCAN+rVV10 released this share of a whole cycle's measured heat, which includes the film's condensation: 72% for Al₂O₃. RPBE has no dispersion term, so can put a state that dispersion binds, as it does a large adsorbed molecule, far too high. The methods' agreement is therefore also counted without it."}, {"for": ["NH₃"], "about": "Plane-wave PAW DFT on slabs in the DFT code, with no zero-point terms. A learned potential proposed the structures, r²SCAN+rVV10 converged them, and any other method is a single point on those. This sort of step missed our check against measurements. Against 4 measured apparent activation energies, of silanes with silica's OH and of water with Al–CH₃, with zero-point terms added, r²SCAN+rVV10 was off by 0.27 eV on average (31% of their mean size), and too low in 2. On the same structures the error was 0.26 eV (30%) in HSE06-D3(BJ), 0.28 eV (33%) in rev-vdW-DF2, 0.48 eV (56%) in RPBE. Of 5 differences over 0.3 eV between those cases, r²SCAN+rVV10 had the right sign in 3, and was off by 0.45 eV (55%) on average. One reference was measured in supercritical CO₂, and one is our slope through two measured rates. No barrier of a metal precursor, or on a nitride, was checked. As a rough test of energies, one molecule's ligand exchanges in r²SCAN+rVV10 released this share of a whole cycle's measured heat, which includes the film's condensation: 72% for Al₂O₃. RPBE has no dispersion term, so can put a state that dispersion binds, as it does a large adsorbed molecule, far too high. The methods' agreement is therefore also counted without it. A value “on a cluster” is a hybrid's on the slab, corrected to the named method on a cluster that is cut from it, and so isn't independent of that hybrid's."}], "members": [{"member": "H₂O", "note": "Its own record lists a doubt. It counts from a metastable form of the surface, which other members may not. Its barrier is out of a deeper well, in which a bond has already changed.", "r²SCAN+rVV10": -0.79, "HSE06-D3(BJ)": -0.62, "rev-vdW-DF2": -0.64, "RPBE": -0.06, "ωB97M-V": -0.75}, {"member": "NH₃", "note": "Its own record lists a doubt. It counts from a metastable form of the surface, which other members may not.", "r²SCAN+rVV10": -0.76, "CCSD(T) on a cluster": -0.79, "HSE06-D3(BJ)": -0.64, "rev-vdW-DF2": -0.63, "RPBE": -0.02, "ωB97M-V": -0.76}], "agreement": {"margin": 0.03, "all methods but RPBE and CCSD(T) on a cluster": {"on_each_member's_sign": {"agree": 2, "disagree": 0}, "on_each_pair's_order": {"agree": 0, "disagree": 0, "too_close_to_tell": 1}}, "all methods": {"on_each_member's_sign": {"agree": 1, "disagree": 0, "too_close_to_tell": 1}, "on_each_pair's_order": {"agree": 0, "disagree": 0, "too_close_to_tell": 1}}, "HSE06-D3(BJ) against r²SCAN+rVV10": {"on_each_member's_sign": {"agree": 2, "disagree": 0}, "on_each_pair's_order": {"agree": 0, "disagree": 0, "too_close_to_tell": 1}, "mean_difference": 0.145, "mean_absolute_difference_as_percent_of_the_mean_size": 18.7, "mean_absolute_difference_in_changes_between_members_as_percent_of_their_mean_size": 166.7}, "rev-vdW-DF2 against r²SCAN+rVV10": {"on_each_member's_sign": {"agree": 2, "disagree": 0}, "on_each_pair's_order": {"agree": 0, "disagree": 0, "too_close_to_tell": 1}, "mean_difference": 0.14, "mean_absolute_difference_as_percent_of_the_mean_size": 18.1, "mean_absolute_difference_in_changes_between_members_as_percent_of_their_mean_size": 66.7}, "ωB97M-V against r²SCAN+rVV10": {"on_each_member's_sign": {"agree": 2, "disagree": 0}, "on_each_pair's_order": {"agree": 0, "disagree": 0, "too_close_to_tell": 1}, "mean_difference": 0.02, "mean_absolute_difference_as_percent_of_the_mean_size": 2.6, "mean_absolute_difference_in_changes_between_members_as_percent_of_their_mean_size": 133.3}, "RPBE against r²SCAN+rVV10": {"on_each_member's_sign": {"agree": 1, "disagree": 0, "too_close_to_tell": 1}, "on_each_pair's_order": {"agree": 0, "disagree": 0, "too_close_to_tell": 1}, "mean_difference": 0.735, "mean_absolute_difference_as_percent_of_the_mean_size": 94.8, "mean_absolute_difference_in_changes_between_members_as_percent_of_their_mean_size": 33.3}}}, {"quantity": "the reaction energy, in eV", "methods_and_checks": [{"for": ["H₂O"], "about": "Plane-wave PAW DFT on slabs in the DFT code, with no zero-point terms. A learned potential proposed the structures, r²SCAN+rVV10 converged them, and any other method is a single point on those. This sort of step missed our check against measurements. Against 4 measured apparent activation energies, of silanes with silica's OH and of water with Al–CH₃, with zero-point terms added, r²SCAN+rVV10 was off by 0.27 eV on average (31% of their mean size), and too low in 2. On the same structures the error was 0.26 eV (30%) in HSE06-D3(BJ), 0.28 eV (33%) in rev-vdW-DF2, 0.48 eV (56%) in RPBE. Of 5 differences over 0.3 eV between those cases, r²SCAN+rVV10 had the right sign in 3, and was off by 0.45 eV (55%) on average. One reference was measured in supercritical CO₂, and one is our slope through two measured rates. No barrier of a metal precursor, or on a nitride, was checked. As a rough test of energies, one molecule's ligand exchanges in r²SCAN+rVV10 released this share of a whole cycle's measured heat, which includes the film's condensation: 72% for Al₂O₃. RPBE has no dispersion term, so can put a state that dispersion binds, as it does a large adsorbed molecule, far too high. The methods' agreement is therefore also counted without it."}, {"for": ["NH₃"], "about": "Plane-wave PAW DFT on slabs in the DFT code, with no zero-point terms. A learned potential proposed the structures, r²SCAN+rVV10 converged them, and any other method is a single point on those. This sort of step missed our check against measurements. Against 4 measured apparent activation energies, of silanes with silica's OH and of water with Al–CH₃, with zero-point terms added, r²SCAN+rVV10 was off by 0.27 eV on average (31% of their mean size), and too low in 2. On the same structures the error was 0.26 eV (30%) in HSE06-D3(BJ), 0.28 eV (33%) in rev-vdW-DF2, 0.48 eV (56%) in RPBE. Of 5 differences over 0.3 eV between those cases, r²SCAN+rVV10 had the right sign in 3, and was off by 0.45 eV (55%) on average. One reference was measured in supercritical CO₂, and one is our slope through two measured rates. No barrier of a metal precursor, or on a nitride, was checked. As a rough test of energies, one molecule's ligand exchanges in r²SCAN+rVV10 released this share of a whole cycle's measured heat, which includes the film's condensation: 72% for Al₂O₃. RPBE has no dispersion term, so can put a state that dispersion binds, as it does a large adsorbed molecule, far too high. The methods' agreement is therefore also counted without it. A value “on a cluster” is a hybrid's on the slab, corrected to the named method on a cluster that is cut from it, and so isn't independent of that hybrid's."}], "members": [{"member": "H₂O", "note": "Its own record lists a doubt. It counts from a metastable form of the surface, which other members may not. Its barrier is out of a deeper well, in which a bond has already changed.", "r²SCAN+rVV10": -0.66, "HSE06-D3(BJ)": -0.62, "rev-vdW-DF2": -0.6, "RPBE": -0.94, "ωB97M-V": -0.68}, {"member": "NH₃", "note": "Its own record lists a doubt. It counts from a metastable form of the surface, which other members may not.", "r²SCAN+rVV10": -0.03, "HSE06-D3(BJ)": -0.04, "rev-vdW-DF2": -0.02, "RPBE": -0.36, "ωB97M-V": -0.03}], "agreement": {"margin": 0.03, "all methods but RPBE": {"on_each_member's_sign": {"agree": 1, "disagree": 0, "too_close_to_tell": 1}, "on_each_pair's_order": {"agree": 1, "disagree": 0}}, "all methods": {"on_each_member's_sign": {"agree": 1, "disagree": 0, "too_close_to_tell": 1}, "on_each_pair's_order": {"agree": 1, "disagree": 0}}, "HSE06-D3(BJ) against r²SCAN+rVV10": {"on_each_member's_sign": {"agree": 1, "disagree": 0, "too_close_to_tell": 1}, "on_each_pair's_order": {"agree": 1, "disagree": 0}, "mean_difference": 0.015, "mean_absolute_difference_as_percent_of_the_mean_size": 7.2, "mean_absolute_difference_in_changes_between_members_as_percent_of_their_mean_size": 7.9}, "rev-vdW-DF2 against r²SCAN+rVV10": {"on_each_member's_sign": {"agree": 1, "disagree": 0, "too_close_to_tell": 1}, "on_each_pair's_order": {"agree": 1, "disagree": 0}, "mean_difference": 0.035, "mean_absolute_difference_as_percent_of_the_mean_size": 10.1, "mean_absolute_difference_in_changes_between_members_as_percent_of_their_mean_size": 7.9}, "ωB97M-V against r²SCAN+rVV10": {"on_each_member's_sign": {"agree": 1, "disagree": 0, "too_close_to_tell": 1}, "on_each_pair's_order": {"agree": 1, "disagree": 0}, "mean_difference": -0.01, "mean_absolute_difference_as_percent_of_the_mean_size": 2.9, "mean_absolute_difference_in_changes_between_members_as_percent_of_their_mean_size": 3.2}, "RPBE against r²SCAN+rVV10": {"on_each_member's_sign": {"agree": 1, "disagree": 0, "too_close_to_tell": 1}, "on_each_pair's_order": {"agree": 1, "disagree": 0}, "mean_difference": -0.305, "mean_absolute_difference_as_percent_of_the_mean_size": 88.4, "mean_absolute_difference_in_changes_between_members_as_percent_of_their_mean_size": 7.9}}}]}